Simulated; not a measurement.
{"stack": "SiO₂ on squeezed Si(001)", "model": "The clean cell has 208 atoms and is 10.7 × 10.7 Å in the plane. It repeats 18 Å of Si and 12 Å of amorphous SiO₂, with no vacuum. In the plane the Si is squeezed by 1.5% from r²SCAN's lattice constant (a = 5.444 Å), and the oxide with it. The film is one small, fully bonded network of about 2.2 g/cm³, which stands in for the glass. The channel's atoms with one, two and three bonds to O number 2, 5 and 2 at interface 1, and 2, 5 and 0 at interface 2. The cell has the bonds of a model of SiO₂ on Si(001). That is one of 48 networks that were annealed by switching bonds under a model of springs, with six H atoms on chosen sorts of site. The learned potential PET-MAD relaxed the lowest, and r²SCAN chose among eight for a low energy, a clean gap, a small field in the channel and a usual density. The cell was aged until 47 anneals and pushes with PET-MAD proposed nothing that r²SCAN put 0.01 eV lower. r²SCAN then relaxed its atoms and its period. A real interface has many local structures, and this is only one. The disorder of so small a cell leaves a built-in field of about 0.5 V/nm in the film, in HSE06, which shifts its levels with depth.", "method": "Plane-wave PAW DFT, with waves that fade out about a cutoff of 510 eV and end at 561, the one k-point (¼, ¼, ¼) and 0.01 eV of Gaussian smearing. The meta-GGA r²SCAN and the screened hybrid HSE06 each relaxed all the atoms, at a fixed lattice. A layer's band edges are calculated apart, in the same functional on a k-mesh, and lined up by the potential at its inner atoms. They are the bulk material's, and lack a thin layer's confinement, though a monolayer's are those of the lone sheet. A crystal's have r²SCAN's shift from spin–orbit coupling, which nothing else has, and a glass's lie in the tails of its bands. The edges of Si are its own crystal's, with the stack's lattice, over the whole zone and with r²SCAN's shift from spin–orbit coupling. The edges of amorphous SiO₂ are the mean highest filled and lowest empty levels of 6 bulk cells of about 110 atoms, less any on an atom that lacks a bond. They lie in its bands' tails, lack spin–orbit coupling, and in HSE06 scatter by 0.03 and 0.02 eV. Learned potentials quenched those cells, which were picked from more for a low energy and a wide gap, and DFT relaxed them.", "known_errors": "Against 36 measured valence offsets at insulators, HSE06 was 0.73 eV off on average (36% of their size), mostly too low. That missed our marks, but beat predicting no change between like cases. Against 21 measured barriers for electrons, counted from either edge of the channel, HSE06 was 0.62 eV off on average (19% of their size). That missed our marks, but beat predicting no change between like cases. Laboratories differ by over 1 eV on several of these pairs, and many samples have an interlayer that these stacks lack. So small an interface with a glass has a dipole of its own: over the unstrained models of SiO₂ on Si(001), HSE06's barrier for holes runs from 3.4 to 4.1 eV, a range of 18%. G₀W₀'s edges aren't shown to be better than the hybrids'. It has no vertex terms or vibrations, its gap of Si is 1.41 eV, or 26% over the 1.12 measured at room temperature, and a start from r²SCAN made seven crystals' gaps 6 to 15% narrower.", "band_offsets": [{"at": "interface 1, squeezed Si(001) under SiO₂", "from": "Si", "into": "amorphous SiO₂", "barrier for holes, eV": {"HSE06": 3.54, "HISS": 4.04, "TASK": 3.38, "r²SCAN": 2.97}, "barrier for electrons, eV": {"HSE06": 2.98, "HISS": 3.27, "TASK": 4.32, "r²SCAN": 2.82}}, {"at": "interface 2, squeezed Si(001) under SiO₂", "from": "Si", "into": "amorphous SiO₂", "barrier for holes, eV": {"HSE06": 4.17, "HISS": 4.67, "TASK": 3.94, "r²SCAN": 3.58}, "barrier for electrons, eV": {"HSE06": 2.35, "HISS": 2.65, "TASK": 3.75, "r²SCAN": 2.21}}], "layers": [{"material": "Si", "heights_angstrom": [0.0, 17.9], "bulk_gap_eV": {"HSE06": 0.95, "HISS": 1.23, "TASK": 0.8, "r²SCAN": 0.58}, "the edges' shifts by G₀W₀ from HSE06, in the bulk crystal, eV": {"valence": -0.55, "conduction": -0.27}, "HSE06's slope of an electron's energy along z, eV/nm, by a fit that is drawn towards zero where the sites scatter": 0.03}, {"material": "amorphous SiO₂", "heights_angstrom": [17.9, 30.4], "bulk_gap_eV": {"HSE06": 7.47, "HISS": 8.54, "TASK": 8.5, "r²SCAN": 6.36}, "HSE06's slope of an electron's energy along z, eV/nm, by a fit that is drawn towards zero where the sites scatter": -0.54}], "this_cell's_own_gap_at_its_k_point_eV": {"HSE06": 1.72, "HISS": 2.03, "TASK": 1.6, "r²SCAN": 1.3}, "structure_in_HSE06": {"lattice_angstrom": [[10.725, 0.0, 0.0], [0.0, 10.725, 0.0], [0.516, 0.164, 30.357]], "symbols": ["Si", "Si", "Si", "Si", "Si", "Si", "Si", "Si", "Si", "Si", "Si", "Si", "Si", "Si", "Si", "Si", "Si", "Si", "Si", "Si", "Si", "Si", "Si", "Si", "Si", "Si", "Si", "Si", "Si", "Si", "Si", "Si", "Si", "Si", "Si", "Si", "Si", "Si", "Si", "Si", "Si", "Si", "Si", "Si", "Si", "Si", "Si", "Si", "Si", "Si", "Si", "Si", "Si", "Si", "Si", "Si", "Si", "Si", "Si", "Si", "Si", "Si", "Si", "Si", "Si", "Si", "Si", "Si", "Si", "Si", "Si", "Si", "Si", "Si", "Si", "Si", "Si", "Si", "Si", "Si", "Si", "Si", "Si", "Si", "Si", "Si", "Si", "Si", "Si", "Si", "Si", "Si", "Si", "Si", "Si", "Si", "Si", "Si", "Si", "Si", "Si", "Si", "Si", "Si", "Si", "H", "O", "O", "H", "H", "H", "Si", "H", "O", "H", "Si", "Si", "Si", "Si", "Si", "Si", "Si", "Si", "Si", "Si", "Si", "Si", "Si", "Si", "Si", "Si", "Si", "Si", "Si", "Si", "Si", "Si", "Si", "Si", "Si", "Si", "Si", "O", "O", "O", "O", "O", "O", "O", "O", "O", "O", "O", "O", "O", "O", "O", "O", "O", "O", "O", "O", "O", "O", "O", "O", "O", "O", "O", "O", "O", "O", "O", "O", "O", "O", "O", "O", "O", "O", "O", "O", "O", "O", "O", "O", "O", "O", "O", "O", "O", "O", "O", "O", "O", "O", "O", "O", "O", "O", "O", "O", "O", "O", "O", "O", "O", "O"], "positions_angstrom": [[1.28, 1.28, 0.73], [4.36, 4.04, 0.63], [1.64, 6.97, 0.62], [3.9, 9.17, 0.64], [7.15, 1.52, 0.8], [9.3, 3.72, 0.84], [7.34, 7.25, 0.81], [9.01, 8.96, 0.79], [10.77, 2.57, 2.21], [2.8, 0.03, 1.99], [0.11, 8.07, 2.01], [2.79, 5.31, 1.87], [5.6, 2.72, 2.08], [8.18, 10.67, 2.15], [5.5, 8.08, 1.99], [8.21, 5.43, 2.01], [1.48, 4.02, 3.36], [4.17, 1.36, 3.37], [1.45, 9.42, 3.39], [4.16, 6.65, 3.3], [6.89, 4.09, 3.44], [9.49, 1.25, 3.58], [6.74, 9.41, 3.47], [9.58, 6.69, 3.43], [0.16, 10.68, 4.87], [2.82, 2.69, 4.75], [0.17, 5.35, 4.79], [2.82, 8.02, 4.69], [5.45, 0.04, 4.83], [8.17, 2.69, 4.82], [5.48, 5.38, 4.77], [8.16, 8.04, 4.75], [1.49, 1.35, 6.16], [4.15, 4.03, 6.14], [1.51, 6.71, 6.13], [4.11, 9.37, 6.13], [6.81, 1.37, 6.18], [9.54, 4.01, 6.17], [6.83, 6.71, 6.15], [9.49, 9.35, 6.18], [0.14, 2.67, 7.55], [2.8, 10.71, 7.52], [0.13, 8.02, 7.52], [2.83, 5.37, 7.52], [5.48, 2.7, 7.54], [8.17, 10.73, 7.53], [5.48, 8.06, 7.52], [8.18, 5.36, 7.51], [1.49, 4.02, 8.89], [4.14, 1.35, 8.88], [1.45, 9.38, 8.89], [4.16, 6.71, 8.92], [6.85, 4.03, 8.91], [9.51, 1.34, 8.92], [6.81, 9.4, 8.9], [9.53, 6.68, 8.89], [10.85, 10.71, 10.28], [2.83, 2.69, 10.27], [10.87, 5.34, 10.26], [2.8, 8.06, 10.28], [5.47, 10.77, 10.26], [8.17, 2.68, 10.3], [5.51, 5.37, 10.28], [8.16, 8.03, 10.22], [1.49, 1.33, 11.63], [4.18, 4.02, 11.65], [1.48, 6.66, 11.64], [4.13, 9.44, 11.63], [6.77, 1.37, 11.67], [9.54, 4.02, 11.66], [6.86, 6.71, 11.64], [9.47, 9.35, 11.61], [10.89, 2.67, 12.99], [2.81, 10.76, 13.06], [10.79, 7.96, 12.95], [2.87, 5.36, 13.03], [5.47, 2.73, 13.12], [8.09, 10.67, 12.95], [5.5, 8.1, 12.94], [8.2, 5.37, 13.03], [1.54, 3.99, 14.37], [4.13, 1.38, 14.52], [1.41, 9.3, 14.25], [4.23, 6.79, 14.35], [6.86, 4.1, 14.47], [9.45, 1.29, 14.21], [6.78, 9.37, 14.41], [9.51, 6.69, 14.46], [10.72, 10.59, 15.54], [3.0, 2.91, 15.91], [10.93, 5.32, 15.72], [2.78, 8.06, 15.65], [5.48, 10.73, 15.83], [8.23, 2.64, 15.67], [5.7, 5.68, 15.81], [8.13, 8.05, 15.81], [0.8, 1.99, 17.41], [4.17, 4.55, 17.02], [1.77, 6.48, 17.02], [3.92, 9.49, 17.07], [7.14, 1.14, 17.09], [9.94, 3.61, 16.92], [6.8, 7.02, 17.46], [9.27, 9.6, 17.07], [5.26, 8.41, 18.6], [3.0, 10.43, 17.76], [1.06, 0.86, 16.28], [2.31, 2.57, 17.42], [9.53, 4.01, 18.27], [7.07, 7.01, -0.62], [1.82, 2.27, -0.2], [2.09, 9.38, 26.76], [2.85, 10.57, 26.35], [1.43, 2.69, 23.31], [1.87, 3.06, 24.08], [8.84, 5.13, 27.25], [4.46, 7.53, 21.35], [8.45, 7.11, 24.95], [3.86, 5.01, 24.94], [6.1, 0.19, 28.83], [0.66, 8.06, 24.22], [8.44, 0.22, 21.85], [6.2, 3.34, 19.09], [1.68, 3.3, 21.84], [7.88, 5.93, 19.34], [2.25, 6.0, 22.64], [4.6, 2.33, 21.46], [5.92, 5.39, 28.42], [10.8, 10.62, 28.92], [4.4, 7.55, 26.75], [10.49, 7.56, 19.13], [6.13, 3.43, 23.82], [4.52, 2.75, 28.34], [10.77, 9.29, 21.56], [5.51, 10.26, 20.94], [9.96, 2.17, 26.95], [6.93, 6.02, 22.38], [10.71, 1.25, 20.32], [0.57, 5.44, 28.87], [6.74, 9.4, 26.23], [7.99, 1.14, 24.75], [2.01, 3.48, 26.94], [5.26, 8.74, 26.07], [8.22, 10.74, 17.6], [0.77, 9.07, 22.97], [10.05, 5.95, 27.97], [1.33, 6.67, 23.78], [2.72, 4.08, 25.62], [8.65, 0.84, 23.32], [9.19, 1.36, 25.8], [3.09, 8.25, 27.37], [7.46, 4.37, 19.13], [7.64, 6.86, 23.57], [0.96, 0.38, 30.18], [7.13, 0.86, 29.85], [10.72, 4.38, 29.94], [3.16, 2.99, 21.27], [5.12, 2.47, 22.99], [7.75, 8.18, 25.94], [1.35, 6.63, 29.64], [5.03, 10.0, 29.64], [0.74, 2.61, 26.49], [7.04, 10.62, 25.21], [3.97, 6.45, 25.65], [9.16, 3.55, 27.26], [1.44, 4.91, 21.77], [5.25, 6.76, 27.89], [3.39, 5.16, 23.42], [6.87, 10.75, 21.62], [6.86, 9.99, 27.74], [6.63, 1.94, 18.41], [4.51, 0.79, 20.97], [9.13, 1.18, 20.73], [5.86, 9.68, 19.46], [5.7, 5.27, 30.03], [9.86, 7.76, 24.56], [0.6, 2.61, 20.88], [3.07, 2.52, 27.68], [9.18, 9.52, 21.78], [5.29, 4.28, 24.91], [5.2, 4.09, 27.74], [7.14, 2.51, 24.66], [2.95, 7.13, 21.73], [8.71, 2.83, 30.62], [9.73, 9.6, 29.58], [7.48, 5.36, 28.08], [4.39, 3.03, 29.93], [5.73, 3.08, 20.59], [10.1, 1.18, 28.22], [1.09, 7.13, 18.35], [9.45, 6.32, 19.15], [0.68, 10.64, 20.92], [6.91, 4.47, 22.84], [8.64, 5.71, 25.75], [1.37, 8.72, 25.48], [9.84, 8.87, 18.41], [10.98, 1.24, 18.74], [5.43, 6.57, 22.19], [0.98, 9.81, 27.86], [4.65, 7.39, 19.74], [7.63, 6.25, 20.93], [5.35, 1.4, 28.06], [4.94, 3.96, 18.32], [10.93, 7.99, 20.62], [3.3, 8.22, 30.52], [4.79, 9.06, 21.76], [1.63, 4.7, 27.91], [2.98, 5.53, 17.57]]}, "run_times": ["r²SCAN relaxation (208 atoms): 33 s on 16 vCPUs (AMD EPYC).", "r²SCAN single point with a search for lower states in the DFT code (208 atoms): 86 s on 16 vCPUs (AMD EPYC).", "HSE06 relaxation (208 atoms): 219 s on 16 vCPUs (AMD EPYC).", "HSE06 single point with a search for lower states in the DFT code (208 atoms): 24 s on one H200.", "HISS single point with a search for lower states in the DFT code (208 atoms): 54 s on one H200.", "TASK single point with a search for lower states in the DFT code (208 atoms): 69 s on 16 vCPUs (AMD EPYC)."]}